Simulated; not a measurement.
{"formula": "Zr5TiZn4", "space_group": "P4/mmm", "property": "surface energy and work function", "of": {"face": "(1 0 1)", "termination": "ZrZn, with ZrZn at 0.65 Å and ZrTi at 1.30 Å beneath it as cut"}, "method": {"name": "r²SCAN on a slab", "program": "dft", "known_error": "In our r²SCAN tests on four faces of Fe and Ni, work functions were 0.25 to 1.0 eV too low, and Fe's mean surface energy matched measurement; other magnets' are untested."}, "notes": ["The slab was started in the crystal's magnetic order, and no other was tried at the face.", "The surface stress is rough: in our test on one face of a metal, it went from 0.8 to 1.9 N/m with the mesh and the thickness.", "The moments are sizes, for each element's outermost atoms, however deep those lie. Each is within a sphere whose radius is about 0.4 of its atom's shortest bond, so a change in that bond at the face changes the value by that alone.", "The cut breaks 27.8 Zr–Zn (2.88 to 2.90 Å), 10.4 Zr–Zr (3.34 to 3.60 Å), 6.9 Zr–Ti (2.97 Å), 1.7 Ti–Ti (3.34 Å) and 1.7 Zn–Zn (3.30 Å) bonds per nm², for the two new faces together.", "The slab is bare and stoichiometric. A learned potential (PET-OMat) chose its cut and starting positions, from which r²SCAN relaxed it, with its middle held. A reconstruction may have been missed, and no other thickness was tried."], "caution": "The crystal's structure or ground state is in some doubt; see the notes after the results.", "values": {"surface_energy_J_per_m2": 1.92, "work_function_eV": 3.9, "tensile_surface_stress_averaged_over_directions_N_per_m": 2.3, "outer_atoms_move_out_from_slab_middle_A": {"Zr": -0.11, "Zn": -0.01}, "moment_within_spheres_of_topmost_atoms_μB": {"Ti": 1.35}, "their_moment_within_spheres_in_the_crystal_μB": {"Ti": 1.37}}, "structure": {"cell": {"a": 3.341, "c": 16.922}, "sites": [["Zr", "1a", 0, 0, 0], ["Zr", "2g", 0, 0, 0.1957], ["Zr", "2g", 0, 0, 0.3936], ["Ti", "1d", 0.5, 0.5, 0.5], ["Zn", "2h", 0.5, 0.5, 0.0976], ["Zn", "2h", 0.5, 0.5, 0.2948]], "relaxed_in": "r²SCAN", "starting_structure": "a calculated one from the Alexandria database", "slab": {"atoms": 80, "thickness_A": 13.1, "surface_cell": {"a": 6.68, "b": 17.57, "gamma": 79.0}}}, "ground_state": {"method": "r²SCAN", "program": "dft", "energy_above_hull_meV_per_atom": 12, "magnetic_order": "antiferromagnetic"}, "notes_on_the_results": {"notes": ["The remaining notes are on the crystal's structure and ground state.", "Only some starts reach its moments, and DFT often gives such a metal moments that the real one lacks, so this one's may not be real."]}, "run_times": {"this_property": ["The learned potential PET-OMat, first guess at the structure, which DFT may not use (20 atoms): 8 s on 4 vCPUs (AMD EPYC).", "The learned potential PET-OMat, screening and relaxations of candidate slabs, 4 runs: from 41 s (at most 96 atoms, 1 face) to 2.1 min (at most 116 atoms, 3 faces) on 16 vCPUs, summing to 5.7 min.", "r²SCAN relaxation in a fixed cell, 3 runs (spin-polarised, cell with vacuum): from 27 s (20 atoms, 64 k-points, 4 steps) to 40 min (80 atoms, 18 k-points, 7 steps) on 16 vCPUs, summing to 54 min.", "r²SCAN single point, 6 runs (spin-polarised): from 69 s (20 atoms, 576 k-points) to 27 min (80 atoms, 36 k-points, cell with vacuum) on 16 vCPUs (Intel Xeon), summing to 54 min.", "Together these used 30 vCPU-hours.", "These runs were for 3 cuts of its faces together."]}}